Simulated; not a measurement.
{"formula": "Sr2NiMoO6", "space_group": "I4/m", "property": "surface energy and band edges", "of": {"face": "(0 0 1)", "terminations": ["Sr2O2, with NiMoO4 at 1.99 Å beneath it as cut", "NiMoO4, with Sr2O2 at 1.99 Å beneath it as cut"]}, "method": {"name": "r²SCAN+U (U = 2.4 eV on Ni and 2.7 eV on Mo) on a slab, with HSE06 for the band edges that are marked so", "program": "dft", "known_error": "Magnets with a gap are untested, and on ten faces of other crystals ionisation energies were on average 0.8 eV too low in r²SCAN and 0.4 eV off in HSE06, and up to 1.7 and 1.1 too low. No slab in those tests had a U."}, "notes": ["The slab was started in the crystal's magnetic order, and no other was tried at the face.", "The band edges are the crystal's own, and leave out the face's states in the gap, which either side may hold.", "The moments are sizes, for each element's outermost atoms, however deep those lie. Each is within a sphere whose radius is about 0.4 of its atom's shortest bond, so a change in that bond at the face changes the value by that alone.", "The cut breaks 26.1 Sr–O (2.60 to 3.00 Å), 3.3 Mo–O (1.92 Å) and 3.3 Ni–O (2.06 Å) bonds per nm², for the two new faces together.", "The slab's two sides differ, so its energy and stress are their means, and any pair of numbers is in the order of the terminations.", "With a U, the d or f electrons at a face may have several states, and no other was sought.", "The slab is bare and stoichiometric. A learned potential (PET-OMat) chose its cut and starting positions, from which r²SCAN+U relaxed it, with its middle held. A reconstruction may have been missed.", "The remaining notes are on the crystal's structure and ground state.", "In our tests on oxides of divalent Mn or Ni, the gap in r²SCAN with a U was mostly too narrow, by up to 1.8 eV.", "r²SCAN+U can choose the wrong magnetic order, or give one to a crystal that really has none."], "values": {"mean_surface_energy_J_per_m2": 1.24, "ionisation_energy_eV": [4.4, 6.39], "electron_affinity_eV": [1.82, 3.8], "ionisation_energy_hse06_eV": [5.01, 7.01], "electron_affinity_hse06_eV": [1.56, 3.56], "filled_surface_states_above_valence_top_eV": 0.67, "mean_tensile_surface_stress_averaged_over_directions_N_per_m": 1.8, "outer_atoms_move_out_from_slab_middle_A": [{"O": 0.04, "Sr": -0.14}, {"O": -0.03, "Ni": -0.03, "Mo": -0.19}], "moment_within_spheres_of_topmost_atoms_μB": [{"Ni": 1.68}, {"Ni": 1.69}], "their_moment_within_spheres_in_the_crystal_μB": [{"Ni": 1.7}, {"Ni": 1.7}]}, "structure": {"cell": {"a": 5.541, "c": 7.947}, "sites": [["Sr", "4d", 0, 0.5, 0.25], ["Ni", "2a", 0, 0, 0], ["Mo", "2b", 0, 0, 0.5], ["O", "4e", 0, 0, 0.2589], ["O", "8h", 0.2229, 0.2948, 0]], "relaxed_in": "r²SCAN+U (U = 2.4 eV on Ni and 2.7 eV on Mo)", "starting_structure": "a measured one from the Crystallography Open Database", "slab": {"atoms": 100, "thickness_A": 19.9, "surface_cell": {"a": 5.54, "b": 11.08, "gamma": 90.0}}}, "ground_state": {"method": "r²SCAN+U", "program": "dft", "energy_above_hull_meV_per_atom": 0, "magnetic_order": "antiferromagnetic"}, "run_times": {"this_property": ["The learned potential PET-OMat, first guess at the structure, which DFT may not use (20 atoms): 11 s on 4 vCPUs (AMD EPYC).", "The learned potential PET-OMat, screening and relaxations of candidate slabs, 4 runs: from 79 s (at most 96 atoms, 1 face) to 5.3 min (at most 96 atoms, 11 faces) on 16 vCPUs, summing to 13 min.", "r²SCAN+U relaxation in a fixed cell, 2 runs (80 atoms, spin-polarised, cell with vacuum, 6 steps): 6 s (6 k-points) and 6 s (4 k-points) on one H100 GPU.", "r²SCAN+U relaxation in a fixed cell, 4 runs (spin-polarised, cell with vacuum): from 85 s (60 atoms, 6 k-points, 5 steps) to 3.9 min (120 atoms, 4 k-points, 7 steps) on 16 vCPUs (AMD EPYC), summing to 11 min.", "r²SCAN+U single point (80 atoms, 9 k-points, spin-polarised, cell with vacuum): 5 s on one H100 GPU.", "r²SCAN+U single point, 3 runs (spin-polarised): from 23 s (20 atoms, 56 k-points) to 1.7 min (20 atoms, 81 k-points) on 4 vCPUs, summing to 3.4 min.", "r²SCAN+U single point, 9 runs (spin-polarised, cell with vacuum): from 29 s (60 atoms, 6 k-points) to 3.0 min (100 atoms, 8 k-points) on 16 vCPUs, summing to 16 min.", "r²SCAN+U single point with band energies, 4 runs (spin-polarised): from 10 s (20 atoms, 32 k-points, bands at 1 k-point) to 7.8 min (120 atoms, 12 k-points, bands at 22 k-points, cell with vacuum) on 16 vCPUs (AMD EPYC), summing to 20 min.", "HSE06 single point with band energies (20 atoms, 32 k-points, bands at 1 k-point, spin-polarised): 48 s on 16 vCPUs (AMD EPYC).", "HSE06 single point, 2 runs (80 atoms, spin-polarised, cell with vacuum): 93 min (6 k-points) and 95 min (4 k-points) on 32 vCPUs (AMD EPYC).", "HSE06 single point (60 atoms, 6 k-points, spin-polarised, cell with vacuum): 1.9 h on 16 vCPUs (AMD EPYC).", "Together these used 147 vCPU-hours and 18 s of an H100.", "These runs were for 3 cuts of its faces together."]}}